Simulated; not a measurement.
{"formula": "Cs2Na2BaF7", "space_group": "C2/m", "property": "electric field gradients and quadrupole couplings", "method": {"name": "r²SCAN", "program": "dft", "known_error": "In our tests on 74 crystals, none a known magnet or with a U, 83 quadrupole couplings lay typically 10% from the measured ones, but small ones can be far off, and in four salts with nearly degenerate d orbitals Fe's Mössbauer splittings were mostly 1.6 to 3 times too large."}, "notes": ["The gradients are for atoms at rest. Vzz is the tensor's principal value of largest size. A coupling is the size of eQVzz/h, for the isotope's tabulated quadrupole moment Q (Stone, IAEA, INDC(NDS)-0833, 2021). A site's number counts its element's sites in the structure's order.", "The gradients are those of the magnetic state, whose order, uneven filling of the orbitals or slight distortion can give a site a gradient or an asymmetry that the structure's symmetry forbids. Where it makes a site's atoms differ, the largest is given. An NQR line leaves out the hyperfine field of that order, which would split it.", "The remaining notes are on the crystal's structure and ground state.", "r²SCAN can give a metal moments that are too large, or that the real one lacks, and can choose the wrong order."], "caution": "Some of these results are doubtful; see the notes after them.", "structure": {"cell": {"a": 23.583, "b": 4.457, "c": 4.183, "beta": 96.83}, "sites": [["Cs", "4i", 0.1833, 0, 0.2019], ["Na", "4i", 0.4023, 0, 0.3641], ["Ba", "2a", 0, 0, 0], ["F", "2d", 0, 0.5, 0.5], ["F", "4i", 0.0799, 0, 0.6088], ["F", "4i", 0.3088, 0, 0.2891], ["F", "4i", 0.4346, 0, 0.8782]], "relaxed_in": "r²SCAN", "starting_structure": "a calculated one from the Alexandria database"}, "values": {"sites": {"Cs": {"Vzz_1e21_V_per_m2": -1.35, "asymmetry": 0.52, "isotope": "133Cs", "quadrupole_coupling_size_MHz": 0.112, "highest_NQR_line_MHz": 0.023}, "Na": {"Vzz_1e21_V_per_m2": 0.69, "asymmetry": 0.73, "Vzz_axis": "towards a neighbouring F", "isotope": "23Na", "quadrupole_coupling_size_MHz": 1.74, "highest_NQR_line_MHz": 0.942}, "Ba": {"Vzz_1e21_V_per_m2": 9.21, "asymmetry": 0.27, "isotope": "137Ba", "quadrupole_coupling_size_MHz": 52.5, "highest_NQR_line_MHz": 26.6}, "F1": {"Vzz_1e21_V_per_m2": 25.9, "asymmetry": 0.04}, "F2": {"Vzz_1e21_V_per_m2": -0.88, "asymmetry": 0.67}, "F3": {"Vzz_1e21_V_per_m2": 0.4, "asymmetry": 0.34}, "F4": {"Vzz_1e21_V_per_m2": 10.9, "asymmetry": 0.06}}}, "ground_state": {"method": "r²SCAN", "program": "dft", "energy_above_hull_meV_per_atom": 39, "magnetic_order": "ferromagnetic", "kind_of_order_is_decided_in_this_method": false}, "notes_on_the_results": {"notes": ["At Cs, Ba, F1, F2, F3 and F4, a coarser mesh of k-points may change the gradient by up to a quarter, or by 0.04 × 10²¹ V/m² where it is small.", "The remaining notes are on the crystal's structure and ground state.", "The crystal's relaxation began in space group I4/mmm with 12 atoms in the primitive cell, and didn't keep that symmetry.", "The magnetic order is undecided, since the lowest states are too close to rank with confidence.", "The ground state's Fermi level lies about 0.1 eV below a gap of about 6.8 eV, with 1 hole between them for every 12 atoms. The crystal's carriers and moments are those of holes in its anions' p bands. A functional without exact exchange spreads such holes too far, and so can a hybrid on the same symmetric structure. A real crystal would probably trap them, on single anions or in bonds between two, and not be a magnetic metal."]}, "run_times": {"this_property": ["r²SCAN single point with electric field gradients, 2 runs (24 atoms, spin-polarised): 85 s (225 k-points) and 5.1 min (480 k-points) on 16 vCPUs (Intel Xeon)."]}}